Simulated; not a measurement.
{"material": "amorphous SiO₂/largely crystalline HfO₂ with an oxide layer of Ti, at 10.9×10¹⁴ cations/cm²", "family": "thinner and thicker dipole layers between amorphous silica and largely crystalline hafnia", "design": {"dopant": "Ti", "codopant": null, "share": 50, "cations": 12}, "added_cations_1e14_per_cm2": {"Ti": 10.88}, "method": "Learned potentials made this structure. NEP89 quenched the two films, and PET-MAD relaxed them, and then, with every mass set to 25 u, melted the middle of the stack at 5000 K, held it at 3200 K for 4.5 ps, cooled it to 1400 K in 9 ps and then to 100 K, and relaxed it. r²SCAN at 500 eV (PAW, Γ point, dipole correction) then relaxed it for up to 12 steps, towards 0.12 eV/Å. Atoms tagged 0 stayed where the potentials put them, and those tagged 2 moved as one body. The undoped stacks' and crystalline oxides' values were calculated beforehand in the DFT code, with the same PAW files. A threshold shift is the vacuum step of a blank, which is the same stack with a layer of HfO₂, less this stack's. The blank's layer has as many cations as this one. What HSE06 adds to the blank is taken from a blank with eight. No cell was tested for whether bonds still join the silica to the hafnia.", "check_against_measurements": "At this dose the method failed its check. With La, Al and Y, mean shifts from the blank were 0.37 V off, where predicting no shift gives 0.29, though the three came out in the measured order. From the stack with no layer, which wasn't the check's zero, they were 0.20 V off. The measured values were interpolated or scaled from other doses, and the other elements and quantities are unchecked at this one. Measured with Ti alone, in other stacks: about +0.25 V for 1 nm of its oxide (Maeng et al., Applied Physics Letters 96, 082905, 2010).", "limits": "There is no silicon channel, gate metal or fixed charge, and the layer was put at the interface by hand. The potentials have no explicit long-range electrostatics. PET-MAD's energies favour large dipoles more than r²SCAN's do, so it probably exaggerates differences between layers. The slab's free faces can set its gap. The melt's height is fixed by an assumed volume for each oxide, which the added thickness mostly repeats.", "note": "This is one small glass. Its step scatters from glass to glass by 0.6 to 1.2 V, depending on the layer, so only the mean of many is a prediction. A state's shares are as the DFT code divides it among the atoms, and another division would give other shares.", "zero_of_the_shifts": "The blank only adds HfO₂ to HfO₂, which should shift nothing, yet its vacuum step lies 0.41 ± 0.05 V from that of the stack with no layer, for an unknown cause. So the zero of these shifts is unsure by about that much, and those from the blank were mostly more negative than the measured ones. This layer's mean shift is negative from the blank and positive from the stack with no layer, so the calculation doesn't show which way it moves a threshold.", "threshold_shift_of_all_cells_V": {"mean": -0.198, "standard_error": 0.073, "cells": 126, "mean_from_the_stack_with_no_layer": 0.211}, "r2SCAN": {"vacuum_step_hafnia_less_silica_eV": -1.41, "slab_gap_eV": 3.209, "highest_filled_state_shares": {"O": 0.94, "Si": 0.0, "Hf": 0.03, "Ti": 0.03}, "lowest_empty_state_shares": {"O": 0.2, "Si": 0.0, "Hf": 0.04, "Ti": 0.77}, "threshold_shift_V": -0.84, "largest_force_left_eV_per_angstrom": 0.304, "dopants": {"Ti": {"effective_coordination_number": 4.49, "oxygen_bond_angstrom": 1.88, "share_of_its_oxygens_on_Si": 0.27, "share_of_its_oxygens_on_Hf": 0.69}}, "Si_O_Si_bridges": 41, "oxygens_on_one_Si": 14, "O_O_bonds": 0}, "structure_from_the_learned_potentials": {"cell_angstrom": [10.5, 10.5, 30.0], "elements": "O O O O O Si Si Si Si O Si Si O O O O O O O O Si Si O O Si Si O O O O Si O O Si Si O O Si O O Si Si Si Si O Si O O O O O O Si Si O O O Si O O O O O Si O O O O O Si O O Hf O Hf Hf Hf Hf O O O O O O O O O O O Hf O O O O O O O O O O O O O O Hf Hf Hf O O O O O Hf Hf Hf O O O O O Hf Hf Hf Hf Hf Hf O Hf O Hf Hf O O O O O Hf Hf O O Hf O O O O O O O O O O Ti O Ti O O Ti Ti O O O Ti O O Ti O O Ti Ti O Ti Ti Ti O O O O Ti O O", "tags": "011010011110010011100101011000111100001111111011100001110000000000111001221111211121211221222121121212211212212121211212122122221122111121222112111111111111111111111111111111111111", "positions_angstrom": [[1.5, 6.109, 8.581], [10.437, 1.932, 11.55], [10.136, 9.79, 11.557], [9.453, 1.032, 5.254], [8.039, 8.162, 11.25], [4.208, 8.184, 6.26], [9.647, 2.476, 6.049], [6.924, 6.97, 11.406], [9.66, 8.266, 11.387], [4.109, 9.576, 10.762], [7.9, 4.739, 9.447], [3.072, 6.487, 8.448], [7.533, 4.379, 7.951], [6.855, 3.317, 12.447], [8.498, 3.562, 5.636], [2.8, 2.696, 7.574], [2.512, 1.719, 9.97], [1.836, 3.693, 11.548], [5.43, 7.492, 11.614], [9.347, 2.106, 7.612], [7.524, 4.675, 6.364], [0.472, 3.234, 12.35], [7.769, 8.031, 7.693], [4.551, 3.261, 10.942], [6.704, 9.218, 7.723], [10.465, 6.518, 8.883], [5.44, 1.812, 13.743], [3.265, 4.152, 5.489], [8.193, 6.123, 5.98], [9.105, 8.671, 5.453], [3.043, 2.616, 11.246], [8.211, 0.863, 12.462], [9.009, 0.662, 9.773], [10.396, 9.739, 16.158], [9.963, 10.041, 5.766], [0.976, 9.902, 5.246], [5.645, 8.907, 6.538], [2.952, 1.328, 8.438], [5.98, 1.125, 10.772], [3.165, 1.761, 12.633], [3.878, 2.072, 14.086], [3.963, 7.973, 11.097], [9.398, 0.725, 11.355], [6.133, 2.758, 11.063], [9.471, 5.273, 9.324], [2.338, 2.895, 6.017], [0.145, 0.47, 15.15], [3.609, 6.907, 9.917], [7.07, 5.935, 10.171], [3.351, 7.867, 7.613], [0.69, 3.065, 5.885], [9.98, 10.101, 7.388], [4.397, 5.188, 6.127], [5.18, 10.468, 9.913], [6.037, 9.269, 9.209], [7.4, 6.25, 12.798], [5.934, 4.643, 5.924], [2.359, 10.478, 5.861], [3.961, 5.355, 7.696], [3.424, 9.337, 5.44], [2.252, 0.192, 7.494], [2.692, 1.472, 5.267], [4.458, 0.77, 8.702], [8.807, 7.499, 6.586], [10.143, 7.243, 7.449], [4.354, 6.725, 5.512], [10.398, 7.572, 10.125], [9.735, 4.331, 12.376], [7.306, 3.351, 10.078], [9.003, 0.622, 8.169], [7.481, 0.161, 7.74], [10.064, 7.601, 12.841], [3.999, 4.873, 24.325], [5.149, 3.122, 24.75], [8.39, 8.285, 20.667], [5.678, 3.456, 18.934], [0.532, 6.528, 19.222], [0.031, 10.315, 19.143], [10.399, 3.132, 24.754], [4.152, 10.198, 20.879], [4.232, 6.628, 21.025], [1.646, 3.119, 21.143], [2.707, 3.13, 24.7], [1.688, 5.805, 13.863], [5.469, 4.873, 22.936], [1.502, 4.688, 19.257], [9.467, 6.467, 20.683], [5.468, 8.375, 22.933], [10.395, 10.131, 24.749], [7.763, 1.302, 17.362], [7.953, 10.129, 24.699], [7.995, 8.379, 22.742], [5.47, 1.376, 22.931], [9.494, 3.067, 21.038], [2.704, 10.126, 24.696], [9.863, 8.33, 19.12], [9.522, 4.369, 18.914], [2.748, 1.382, 22.741], [1.588, 9.945, 20.751], [2.746, 8.38, 22.737], [6.257, 10.191, 17.566], [5.146, 10.125, 24.746], [5.144, 6.623, 24.748], [7.254, 3.259, 17.49], [8.219, 7.624, 14.359], [1.334, 10.132, 23.223], [2.878, 1.297, 20.532], [7.997, 4.878, 22.744], [10.395, 6.628, 24.75], [8.199, 3.098, 14.504], [7.952, 6.632, 24.699], [10.064, 6.416, 17.426], [6.588, 3.126, 23.224], [7.998, 1.374, 20.668], [1.337, 3.132, 23.225], [6.516, 1.448, 19.196], [6.887, 6.719, 21.185], [7.999, 1.381, 22.743], [6.795, 10.056, 20.908], [7.956, 3.129, 24.701], [9.029, 4.549, 16.836], [3.997, 8.374, 24.322], [9.247, 8.378, 24.327], [8.294, 4.785, 20.668], [6.583, 6.625, 23.225], [9.25, 4.878, 24.328], [2.703, 6.63, 24.692], [4.002, 1.375, 24.325], [1.678, 6.67, 21.056], [3.051, 4.835, 20.579], [6.585, 10.127, 23.224], [0.218, 8.38, 22.937], [7.288, 7.892, 19.037], [6.892, 3.142, 21.07], [1.185, 9.469, 17.156], [9.72, 8.464, 15.412], [9.251, 1.381, 24.328], [3.06, 8.336, 20.558], [0.22, 1.384, 22.937], [2.748, 4.875, 22.739], [1.332, 6.629, 23.221], [3.404, 3.533, 14.674], [4.075, 2.98, 20.316], [0.218, 4.879, 22.935], [1.782, 2.161, 16.787], [6.797, 5.086, 19.403], [3.689, 0.965, 15.293], [4.325, 8.701, 16.289], [2.19, 7.709, 18.741], [4.805, 8.364, 19.284], [2.703, 6.223, 16.364], [2.142, 4.818, 15.316], [8.584, 5.635, 14.884], [7.229, 1.684, 13.819], [1.945, 8.326, 14.918], [9.297, 10.198, 17.328], [0.285, 3.124, 19.719], [0.416, 2.252, 15.59], [7.328, 8.106, 16.219], [3.806, 0.623, 18.658], [7.18, 0.675, 15.437], [3.458, 1.563, 17.028], [7.658, 5.945, 17.326], [4.505, 2.926, 17.375], [8.215, 4.512, 13.349], [0.81, 2.868, 13.88], [9.203, 1.496, 19.036], [5.614, 6.623, 19.735], [6.055, 9.381, 15.787], [6.641, 8.861, 14.088], [1.48, 7.516, 13.426], [5.427, 10.153, 19.387], [2.669, 8.054, 16.653], [9.322, 10.168, 20.772], [1.234, 1.53, 19.275], [9.428, 2.442, 16.622], [2.757, 7.869, 12.18], [8.443, 7.473, 17.603], [0.515, 4.325, 16.011], [4.443, 5.217, 19.07]]}, "structure_after_r2SCAN": {"cell_angstrom": [10.5, 10.5, 30.0], "elements": "O O O O O Si Si Si Si O Si Si O O O O O O O O Si Si O O Si Si O O O O Si O O Si Si O O Si O O Si Si Si Si O Si O O O O O O Si Si O O O Si O O O O O Si O O O O O Si O O Hf O Hf Hf Hf Hf O O O O O O O O O O O Hf O O O O O O O O O O O O O O Hf Hf Hf O O O O O Hf Hf Hf O O O O O Hf Hf Hf Hf Hf Hf O Hf O Hf Hf O O O O O Hf Hf O O Hf O O O O O O O O O O Ti O Ti O O Ti Ti O O O Ti O O Ti O O Ti Ti O Ti Ti Ti O O O O Ti O O", "tags": "011010011110010011100101011000111100001111111011100001110000000000111001221111211121211221222121121212211212212121211212122122221122111121222112111111111111111111111111111111111111", "positions_angstrom": [[1.5, 6.109, 8.581], [10.572, 1.78, 11.296], [10.218, 9.675, 11.547], [9.453, 1.032, 5.254], [8.127, 8.024, 11.316], [4.208, 8.184, 6.26], [9.647, 2.476, 6.049], [6.991, 6.844, 11.431], [9.757, 8.158, 11.339], [4.14, 9.479, 10.783], [7.924, 4.708, 9.444], [3.072, 6.487, 8.448], [7.533, 4.379, 7.951], [6.941, 3.065, 12.51], [8.498, 3.562, 5.636], [2.8, 2.696, 7.574], [2.553, 1.676, 9.978], [1.998, 3.485, 11.713], [5.499, 7.386, 11.652], [9.347, 2.106, 7.612], [7.524, 4.675, 6.364], [0.588, 2.911, 12.318], [7.769, 8.031, 7.693], [4.663, 3.155, 10.976], [6.704, 9.218, 7.723], [10.467, 6.484, 8.848], [5.622, 1.494, 13.905], [3.265, 4.152, 5.489], [8.193, 6.123, 5.98], [9.105, 8.671, 5.453], [3.191, 2.453, 11.277], [8.398, 0.78, 12.484], [8.977, 0.536, 9.765], [10.937, 9.06, 16.065], [9.963, 10.041, 5.766], [0.976, 9.902, 5.246], [5.645, 8.907, 6.538], [2.952, 1.328, 8.438], [6.052, 1.013, 10.756], [3.419, 1.434, 12.537], [4.024, 1.649, 14.042], [4.024, 7.871, 11.13], [9.494, 0.599, 11.3], [6.238, 2.63, 11.086], [9.494, 5.239, 9.322], [2.338, 2.895, 6.017], [0.774, -0.189, 15.114], [3.649, 6.858, 9.915], [7.069, 5.912, 10.111], [3.351, 7.867, 7.613], [0.69, 3.065, 5.885], [9.98, 10.101, 7.388], [4.397, 5.188, 6.127], [5.168, 10.408, 9.901], [6.027, 9.223, 9.193], [7.554, 5.954, 12.703], [5.934, 4.643, 5.924], [2.359, 10.478, 5.861], [3.961, 5.355, 7.696], [3.424, 9.337, 5.44], [2.252, 0.192, 7.494], [2.692, 1.472, 5.267], [4.458, 0.77, 8.702], [8.807, 7.499, 6.586], [10.143, 7.243, 7.449], [4.354, 6.725, 5.512], [10.44, 7.579, 10.023], [9.866, 3.999, 12.4], [7.382, 3.323, 10.123], [9.003, 0.622, 8.169], [7.481, 0.161, 7.74], [10.245, 7.363, 12.679], [4.457, 4.017, 24.188], [5.607, 2.266, 24.613], [8.841, 7.46, 20.536], [6.069, 2.636, 18.816], [0.939, 5.77, 19.09], [0.48, 9.507, 19.06], [10.857, 2.275, 24.617], [4.607, 9.396, 20.755], [4.66, 5.787, 20.919], [2.096, 2.296, 21.0], [3.165, 2.273, 24.564], [1.753, 5.509, 13.835], [5.928, 4.017, 22.799], [1.854, 3.892, 19.131], [9.902, 5.611, 20.524], [5.926, 7.519, 22.796], [10.854, 9.274, 24.612], [8.205, 0.482, 17.27], [8.412, 9.273, 24.562], [8.454, 7.522, 22.605], [5.928, 0.52, 22.794], [9.952, 2.254, 20.913], [3.162, 9.27, 24.559], [10.36, 7.558, 19.085], [9.845, 3.454, 18.719], [3.206, 0.525, 22.604], [2.039, 9.127, 20.676], [3.204, 7.524, 22.6], [6.761, 9.411, 17.478], [5.604, 9.269, 24.609], [5.602, 5.767, 24.612], [7.646, 2.407, 17.422], [8.655, 7.214, 14.165], [1.792, 9.275, 23.086], [3.297, 0.49, 20.417], [8.455, 4.021, 22.607], [10.853, 5.772, 24.613], [8.258, 2.898, 14.671], [8.41, 5.776, 24.562], [10.246, 5.594, 17.371], [7.046, 2.269, 23.087], [8.431, 0.535, 20.546], [1.796, 2.276, 23.088], [6.907, 0.619, 19.126], [7.343, 5.862, 21.054], [8.457, 0.525, 22.606], [7.241, 9.192, 20.768], [8.414, 2.273, 24.564], [9.234, 3.701, 16.649], [4.455, 7.518, 24.185], [9.705, 7.522, 24.19], [8.712, 3.946, 20.523], [7.042, 5.769, 23.088], [9.708, 4.021, 24.191], [3.161, 5.774, 24.555], [4.46, 0.519, 24.188], [2.11, 5.834, 20.904], [3.429, 3.999, 20.442], [7.043, 9.27, 23.087], [0.676, 7.524, 22.8], [7.706, 7.008, 18.926], [7.341, 2.316, 20.936], [1.652, 8.8, 17.17], [10.41, 7.84, 15.126], [9.709, 0.524, 24.191], [3.515, 7.514, 20.455], [0.678, 0.528, 22.801], [3.206, 4.019, 22.602], [1.791, 5.773, 23.084], [3.464, 3.085, 14.612], [4.507, 2.153, 20.194], [0.676, 4.023, 22.798], [2.094, 1.675, 16.881], [7.212, 4.263, 19.257], [3.709, 0.482, 15.144], [4.813, 8.039, 16.241], [2.612, 6.97, 18.658], [5.242, 7.543, 19.182], [2.964, 5.636, 16.347], [2.277, 4.399, 15.201], [8.966, 5.311, 14.693], [7.405, 1.405, 13.924], [2.498, 7.88, 14.973], [9.77, 9.449, 17.167], [0.663, 2.304, 19.536], [0.859, 1.605, 15.491], [7.892, 7.554, 16.055], [4.202, -0.174, 18.526], [7.508, 0.16, 15.334], [3.702, 0.882, 16.965], [7.762, 5.079, 16.975], [4.894, 2.13, 17.237], [8.337, 4.226, 13.326], [0.832, 2.23, 13.745], [9.64, 0.693, 18.918], [6.024, 5.78, 19.632], [6.459, 8.741, 15.7], [6.999, 8.374, 14.001], [1.627, 7.26, 13.541], [5.838, 9.368, 19.288], [3.124, 7.446, 16.656], [9.742, 9.365, 20.68], [1.663, 0.7, 19.184], [9.785, 1.646, 16.377], [2.834, 7.688, 12.234], [8.627, 6.513, 17.413], [0.745, 3.701, 15.87], [4.836, 4.389, 18.954]]}, "run_times": ["melt and quench of 2 cells with the learned potential PET-MAD, 64 runs (180 atoms): 2,387 to 5,662 s each on 4 vCPUs (AMD EPYC, Intel Xeon).", "r²SCAN relaxation, 128 runs (180 atoms): 97 to 650 s each on 16 vCPUs (AMD EPYC, Intel Xeon).", "HSE06 single point, 4 runs (180 atoms): 464 to 600 s each on 16 vCPUs (AMD EPYC)."]}